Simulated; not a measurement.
{"formula": "TlMn3Br8", "space_group": "R-3m", "property": "band gap", "method": {"name": "HSE06, without phonons or spin–orbit coupling", "program": "dft", "known_error": "In our tests HSE06 left no gap in two magnets that are measured to have one of about 1 eV or more."}, "notes": ["The calculation keeps the crystal's symmetry, so it could miss a gap that needs orbitals or charges to order, or atoms to pair.", "The remaining notes are on the crystal's structure and ground state.", "r²SCAN+U+rVV10 can choose the wrong magnetic order, or give one to a crystal that really has none."], "caution": "Some of these results are doubtful; see the notes after them.", "values": {"band_gap_eV": 0.0, "sizes_of_the_largest_moments_within_atomic_spheres_μB": {"Mn": 4.57, "Tl": 0.27}}, "structure": {"cell": {"a": 7.952, "c": 18.76}, "sites": [["Tl", "3a", 0, 0, 0], ["Mn", "9e", 0.5, 0, 0], ["Br", "6c", 0, 0, 0.2529], ["Br", "18h", 0.1538, 0.8462, 0.584]], "relaxed_in": "r²SCAN+U+rVV10 (U = 1.7 eV on Mn)", "starting_structure": "a calculated one from the Alexandria database"}, "ground_state": {"method": "r²SCAN+U+rVV10", "program": "dft", "energy_above_hull_meV_per_atom": 52, "band_gap_eV": 0.0, "band_gap_with_spin_orbit_eV": 0.0, "magnetic_order": "ferromagnetic", "kind_of_order_is_decided_in_this_method": false}, "notes_on_the_results": {"notes": ["It isn't counted as a half-metal in HSE06: the minority spin has a gap of 3.06 eV, but the Fermi level lies at or beyond its lower edge.", "HSE06's run for the gap ends with other moments than the ground state's: the net moment per formula unit goes from 14.60 to 14.04 μB.", "The remaining notes are on the crystal's structure and ground state.", "The crystal's relaxation began in space group C2/m with 12 atoms in the primitive cell, and ended within 0.03 Å of the higher symmetry of space group R-3m.", "The magnetic order is undecided, since the lowest states are too close to rank with confidence.", "The ground state's Fermi level lies about 0.4 eV below a gap of about 2.3 eV, with 1 hole between them for every 12 atoms.", "The crystal comes out as a metal with its U, which suits insulators: a U favours moments, and an order of charges or orbitals that would open a gap can be missed."]}, "run_times": {"this_property": ["HSE06 single point with band energies (12 atoms, 48 k-points, bands at 4 k-points, spin-polarised): 81 s on 16 vCPUs (AMD EPYC).", "HSE06 single point with band energies (12 atoms, 48 k-points, bands at 4 k-points, spin-polarised): 32 s on 32 vCPUs (AMD EPYC).", "PBEsol+U single point, 2 runs (12 atoms, 2×2×2 k-mesh, spin-polarised): 3 to 4 s each on 4 vCPUs (AMD EPYC).", "PBEsol+U search for the lowest filling of the orbitals (12 atoms, 2×2×2 k-mesh, spin-polarised, light settings): 11 s on 4 vCPUs (AMD EPYC).", "Together these used 40 vCPU-minutes."]}}